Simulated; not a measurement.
{"material": "amorphous SiO₂/largely crystalline HfO₂ with an oxide layer of 75% Ge and 25% B", "family": "dipole layers between amorphous silica and largely crystalline hafnia", "design": {"dopant": "Ge", "codopant": "B", "share": 25}, "added_cations_1e14_per_cm2": {"B": 1.81, "Ge": 5.44}, "method": "Learned potentials made this structure. NEP89 quenched the two films, and PET-MAD relaxed them, and then, with every mass set to 25 u, melted the middle of the stack at 5000 K, held it at 3200 K for 4.5 ps, cooled it to 1400 K in 9 ps and then to 100 K, and relaxed it. r²SCAN at 500 eV (PAW, Γ point, dipole correction) then relaxed it for up to 12 steps, towards 0.12 eV/Å. Atoms tagged 0 stayed where the potentials put them, and those tagged 2 moved as one body. The undoped stacks' and crystalline oxides' values were calculated beforehand in the DFT code, with the same PAW files. A threshold shift is the vacuum step of a blank, which is the same stack with a layer of HfO₂, less this stack's.", "check_against_measurements": "This method missed its check: for six elements, differences between mean shifts were 0.32 V off, where 0.25 was allowed and predicting no change gives 0.44. That supports a large change's direction, and not its size. The other quantities are unchecked. No measured shift was compared for B. No measured shift was compared for Ge.", "limits": "There is no silicon channel, gate metal or fixed charge, and the layer was put at the interface by hand. The potentials have no explicit long-range electrostatics. PET-MAD's energies favour large dipoles more than r²SCAN's do, so it probably exaggerates differences between layers. The slab's free faces can set its gap. The melt's height is fixed by an assumed volume for each oxide, which the added thickness mostly repeats.", "note": "This is one small glass. Its step scatters from glass to glass by 0.6 to 1.2 V, depending on the layer, so only the mean of many is a prediction. A state's shares are as the DFT code divides it among the atoms, and another division would give other shares.", "zero_of_the_shifts": "The blank only adds HfO₂ to HfO₂, which should shift nothing, yet its vacuum step lies 0.26 ± 0.05 V from that of the stack with no layer, for an unknown cause. So the zero of these shifts is unsure by about that much, and those from the blank were mostly more negative than the measured ones. This layer's mean shift is negative from the blank and positive from the stack with no layer, so the calculation doesn't show which way it moves a threshold.", "threshold_shift_of_all_cells_V": {"mean": -0.161, "standard_error": 0.087, "cells": 124, "mean_from_the_stack_with_no_layer": 0.099}, "r2SCAN": {"vacuum_step_hafnia_less_silica_eV": -1.843, "slab_gap_eV": 4.084, "highest_filled_state_shares": {"O": 0.95, "Si": 0.0, "Hf": 0.05, "Ge": 0.0, "B": 0.0}, "lowest_empty_state_shares": {"O": 0.51, "Si": 0.0, "Hf": 0.36, "Ge": 0.13, "B": 0.0}, "threshold_shift_V": 0.255, "largest_force_left_eV_per_angstrom": 0.098, "dopants": {"B": {"effective_coordination_number": 2.92, "oxygen_bond_angstrom": 1.374, "share_of_its_oxygens_on_Si": 0.0, "share_of_its_oxygens_on_Hf": 0.83}, "Ge": {"effective_coordination_number": 4.1, "oxygen_bond_angstrom": 1.763, "share_of_its_oxygens_on_Si": 0.1, "share_of_its_oxygens_on_Hf": 0.7}}, "Si_O_Si_bridges": 46, "oxygens_on_one_Si": 4, "O_O_bonds": 0}, "structure_from_the_learned_potentials": {"cell_angstrom": [10.5, 10.5, 29.0], "elements": "O Si O O Si O O O O O O O Si Si O O Si Si O O Si O O O O O O Si Si O Si Si O Si Si Si O Si O O O Si Si O O O O O Si Si O O Si Si O O O O O O Si O O O O Si O O O O Si O O O O Hf O O Hf O O O O O O O Hf O O O O O O Hf O O O O Hf O O O Hf Hf O O Hf Hf O O O O O O O O Hf O Hf O Hf Hf O Hf O Hf O Hf O Hf Hf O Hf O O Hf O Hf Hf O O Hf O Hf O Ge O O O O Ge O O Ge O Ge B O B O Ge O O O O O Ge", "tags": "11101010001001110000010010011111101100010101111100010010000101001011001012222211221111222121212211221211112221111112122212222121211121212221121111111111111111111111111", "positions_angstrom": [[2.064, 5.646, 10.11], [3.2, 6.143, 13.653], [10.318, 1.736, 10.818], [10.174, 3.996, 5.227], [6.221, 1.677, 11.747], [6.128, 1.006, 5.705], [5.746, 1.72, 10.187], [4.032, 7.667, 8.328], [0.287, 7.834, 7.543], [8.171, 8.088, 7.892], [5.594, 0.319, 12.355], [9.475, 1.37, 5.618], [5.433, 10.312, 6.599], [2.999, 4.39, 9.547], [9.75, 8.331, 9.817], [9.352, 9.938, 11.648], [9.619, 8.668, 8.292], [2.504, 10.096, 6.86], [2.319, 4.42, 5.605], [2.261, 8.677, 6.058], [0.765, 8.012, 5.998], [6.818, 7.072, 9.908], [1.303, 0.606, 6.488], [10.314, 9.224, 5.387], [0.378, 7.367, 11.812], [5.412, 8.695, 6.281], [7.575, 3.194, 5.529], [1.816, 6.939, 11.111], [4.75, 9.479, 11.943], [4.339, 4.438, 10.495], [6.773, 7.107, 11.522], [8.928, 0.893, 10.96], [10.17, 4.133, 9.846], [4.936, 7.294, 7.024], [5.084, 4.51, 11.952], [0.656, 3.132, 10.688], [6.409, 2.52, 7.831], [6.594, 1.3, 8.892], [6.242, 6.45, 7.471], [2.056, 3.072, 9.827], [8.523, 5.543, 8.451], [9.588, 8.313, 11.405], [10.264, 0.127, 6.272], [8.082, 0.891, 9.532], [0.042, 3.742, 14.645], [3.424, 9.526, 12.849], [5.536, 3.829, 15.968], [5.737, 8.188, 12.147], [9.132, 2.937, 5.935], [0.816, 5.0, 5.859], [6.099, 10.469, 8.082], [2.146, 8.182, 10.18], [6.217, 2.586, 6.206], [9.75, 4.507, 8.324], [2.95, 6.925, 12.263], [9.269, 3.171, 7.539], [0.504, 5.069, 7.457], [4.152, 6.164, 6.147], [0.719, 6.55, 5.295], [4.413, 9.457, 10.343], [3.755, 4.588, 6.378], [6.285, 5.618, 11.973], [2.544, 9.824, 8.452], [3.454, 4.271, 7.942], [4.879, 6.166, 17.635], [7.463, 6.754, 8.464], [5.673, 3.057, 12.376], [7.84, 1.614, 11.944], [3.888, 0.28, 6.458], [4.923, 3.544, 5.879], [3.358, 8.766, 9.335], [9.679, 10.195, 7.734], [9.764, 7.785, 17.446], [2.694, 2.406, 21.753], [10.468, 2.397, 21.948], [4.098, 7.647, 22.243], [2.726, 0.649, 23.704], [7.978, 0.649, 23.705], [10.477, 4.097, 18.329], [7.73, 9.537, 18.278], [10.462, 5.894, 21.952], [7.972, 4.148, 23.719], [2.396, 7.69, 17.362], [6.566, 4.731, 19.084], [4.05, 4.854, 13.155], [6.598, 7.25, 19.665], [9.345, 4.144, 22.244], [2.722, 4.146, 23.714], [0.288, 0.642, 23.763], [1.681, 5.892, 14.145], [2.686, 5.892, 21.756], [0.209, 5.966, 19.208], [7.936, 5.892, 21.758], [8.336, 5.96, 19.58], [7.945, 2.408, 21.758], [10.469, 9.392, 21.944], [7.956, 2.102, 17.692], [6.464, 0.768, 19.9], [1.436, 2.397, 23.336], [7.975, 7.645, 23.709], [0.857, 5.485, 16.884], [5.534, 7.652, 23.773], [4.181, 7.826, 16.575], [9.61, 9.427, 19.215], [0.287, 2.548, 17.138], [9.066, 3.999, 19.989], [4.098, 4.148, 22.243], [6.687, 2.4, 23.34], [5.215, 9.396, 21.952], [10.007, 10.453, 17.496], [9.273, 0.745, 20.075], [1.009, 8.599, 19.207], [9.102, 7.733, 20.157], [4.113, 4.153, 20.105], [9.492, 6.34, 14.924], [0.284, 7.645, 23.768], [6.593, 5.094, 17.05], [5.538, 0.648, 23.766], [9.35, 7.643, 22.24], [5.531, 4.148, 23.772], [6.165, 9.334, 19.545], [4.104, 0.65, 22.24], [2.723, 7.645, 23.711], [6.682, 5.897, 23.344], [5.219, 2.401, 21.951], [7.833, 2.105, 19.662], [5.212, 5.9, 21.957], [2.886, 9.43, 19.516], [2.693, 9.395, 21.755], [4.954, 5.935, 19.642], [2.269, 10.286, 14.29], [6.246, 0.244, 15.999], [1.435, 9.392, 23.336], [1.828, 0.687, 18.853], [7.945, 9.395, 21.756], [3.048, 2.447, 19.49], [0.281, 4.144, 23.77], [9.355, 0.644, 22.238], [6.685, 9.397, 23.338], [3.882, 0.563, 20.167], [8.583, 5.18, 17.641], [1.431, 5.892, 23.34], [7.058, 6.949, 16.29], [8.109, 0.448, 16.595], [3.641, 2.619, 17.592], [0.411, 5.36, 15.169], [4.32, 1.318, 15.05], [9.342, 0.701, 15.012], [2.01, 0.377, 16.168], [2.694, 3.51, 14.998], [8.718, 7.44, 16.02], [4.627, 9.215, 18.249], [1.669, 1.404, 13.431], [0.839, 7.093, 18.022], [4.235, 9.545, 15.478], [1.429, 3.063, 13.783], [4.987, 0.2, 15.537], [1.096, 3.713, 12.158], [9.745, 9.914, 14.799], [8.687, 9.062, 15.321], [0.943, 0.978, 17.339], [0.425, 9.441, 14.348], [3.962, 6.892, 14.862], [8.285, 7.523, 11.986], [3.973, 7.701, 20.144], [1.396, 3.43, 19.451], [4.059, 2.858, 15.906]]}, "structure_after_r2SCAN": {"cell_angstrom": [10.5, 10.5, 29.0], "elements": "O Si O O Si O O O O O O O Si Si O O Si Si O O Si O O O O O O Si Si O Si Si O Si Si Si O Si O O O Si Si O O O O O Si Si O O Si Si O O O O O O Si O O O O Si O O O O Si O O O O Hf O O Hf O O O O O O O Hf O O O O O O Hf O O O O Hf O O O Hf Hf O O Hf Hf O O O O O O O O Hf O Hf O Hf Hf O Hf O Hf O Hf O Hf Hf O Hf O O Hf O Hf Hf O O Hf O Hf O Ge O O O O Ge O O Ge O Ge B O B O Ge O O O O O Ge", "tags": "11101010001001110000010010011111101100010101111100010010000101001011001012222211221111222121212211221211112221111112122212222121211121212221121111111111111111111111111", "positions_angstrom": [[2.031, 5.579, 10.084], [2.986, 5.845, 13.596], [10.299, 1.633, 10.745], [10.174, 3.996, 5.227], [6.208, 1.623, 11.747], [6.128, 1.006, 5.705], [5.741, 1.687, 10.19], [4.032, 7.667, 8.328], [0.287, 7.834, 7.543], [8.171, 8.088, 7.892], [5.54, 0.286, 12.36], [9.475, 1.37, 5.618], [5.433, 10.312, 6.599], [2.974, 4.333, 9.519], [9.743, 8.307, 9.812], [9.287, 9.869, 11.636], [9.619, 8.668, 8.292], [2.504, 10.096, 6.86], [2.319, 4.42, 5.605], [2.261, 8.677, 6.058], [0.765, 8.012, 5.998], [6.797, 7.03, 9.908], [1.303, 0.606, 6.488], [10.314, 9.224, 5.387], [0.332, 7.29, 11.76], [5.412, 8.695, 6.281], [7.575, 3.194, 5.529], [1.773, 6.869, 11.075], [4.715, 9.444, 11.924], [4.312, 4.348, 10.463], [6.718, 7.056, 11.52], [8.9, 0.823, 10.939], [10.157, 4.084, 9.841], [4.936, 7.294, 7.024], [5.024, 4.42, 11.928], [0.637, 3.024, 10.611], [6.409, 2.52, 7.831], [6.594, 1.3, 8.892], [6.242, 6.45, 7.471], [2.03, 3.006, 9.746], [8.523, 5.543, 8.451], [9.54, 8.247, 11.394], [10.264, 0.127, 6.272], [8.068, 0.86, 9.514], [-0.188, 3.4, 14.493], [3.36, 9.427, 12.785], [5.269, 3.335, 15.897], [5.706, 8.16, 12.137], [9.132, 2.937, 5.935], [0.816, 5.0, 5.859], [6.099, 10.469, 8.082], [2.171, 8.129, 10.197], [6.217, 2.586, 6.206], [9.75, 4.507, 8.324], [2.83, 6.779, 12.294], [9.269, 3.171, 7.539], [0.504, 5.069, 7.457], [4.152, 6.164, 6.147], [0.719, 6.55, 5.295], [4.406, 9.452, 10.325], [3.755, 4.588, 6.378], [6.165, 5.592, 11.987], [2.544, 9.824, 8.452], [3.454, 4.271, 7.942], [4.596, 5.716, 17.529], [7.463, 6.754, 8.464], [5.698, 3.014, 12.374], [7.827, 1.545, 11.937], [3.888, 0.28, 6.458], [4.923, 3.544, 5.879], [3.348, 8.754, 9.328], [9.679, 10.195, 7.734], [9.471, 7.356, 17.328], [2.323, 1.927, 21.634], [10.098, 1.919, 21.829], [3.727, 7.168, 22.125], [2.356, 0.17, 23.586], [7.607, 0.171, 23.586], [10.144, 3.624, 18.173], [7.423, 9.072, 18.15], [10.091, 5.415, 21.834], [7.601, 3.67, 23.6], [2.118, 7.259, 17.354], [6.254, 4.269, 18.962], [3.901, 4.622, 13.081], [6.273, 6.774, 19.573], [8.974, 3.666, 22.125], [2.351, 3.667, 23.595], [-0.083, 0.164, 23.644], [1.45, 5.59, 14.042], [2.315, 5.413, 21.637], [-0.149, 5.492, 19.085], [7.565, 5.413, 21.639], [8.025, 5.492, 19.465], [7.574, 1.929, 21.639], [10.098, 8.914, 21.826], [7.727, 1.672, 17.594], [6.131, 0.317, 19.79], [1.065, 1.918, 23.217], [7.604, 7.166, 23.59], [0.566, 5.068, 16.769], [5.163, 7.173, 23.654], [3.905, 7.419, 16.554], [9.303, 8.976, 19.1], [0.054, 2.111, 16.955], [8.742, 3.522, 19.872], [3.727, 3.67, 22.124], [6.316, 1.921, 23.222], [4.844, 8.918, 21.833], [9.695, 10.026, 17.399], [8.917, 0.278, 19.97], [0.676, 8.125, 19.127], [8.756, 7.285, 20.037], [3.777, 3.673, 19.99], [9.238, 5.962, 14.789], [-0.087, 7.167, 23.649], [6.298, 4.654, 16.926], [5.167, 0.17, 23.647], [8.979, 7.164, 22.122], [5.16, 3.67, 23.653], [5.906, 8.876, 19.466], [3.733, 0.172, 22.121], [2.352, 7.166, 23.592], [6.311, 5.419, 23.225], [4.848, 1.922, 21.832], [7.491, 1.664, 19.545], [4.841, 5.421, 21.838], [2.562, 8.946, 19.402], [2.322, 8.917, 21.636], [4.635, 5.456, 19.529], [2.027, 9.92, 14.194], [5.938, -0.089, 15.908], [1.064, 8.914, 23.217], [1.473, 0.223, 18.762], [7.574, 8.917, 21.637], [2.693, 1.977, 19.385], [-0.09, 3.665, 23.651], [8.984, 0.166, 22.119], [6.314, 8.918, 23.219], [3.529, 0.094, 20.057], [8.272, 4.728, 17.514], [1.06, 5.414, 23.221], [6.78, 6.511, 16.159], [7.817, 0.021, 16.471], [3.312, 2.149, 17.494], [0.172, 5.009, 15.032], [3.951, 0.878, 14.967], [9.054, 0.287, 14.902], [1.724, -0.167, 16.108], [2.487, 3.182, 14.897], [8.432, 7.024, 15.896], [4.356, 8.771, 18.196], [1.351, 1.046, 13.423], [0.524, 6.637, 17.932], [3.975, 9.118, 15.43], [1.236, 2.727, 13.698], [4.677, -0.206, 15.464], [1.115, 3.481, 12.109], [9.473, 9.507, 14.68], [8.41, 8.646, 15.207], [0.643, 0.524, 17.219], [0.152, 9.05, 14.21], [3.713, 6.512, 14.86], [8.244, 7.444, 11.978], [3.613, 7.197, 20.03], [1.045, 2.968, 19.321], [3.767, 2.426, 15.829]]}, "run_times": ["melt and quench of 2 cells with the learned potential PET-MAD, 64 runs (167 atoms): 2,628 to 5,734 s each on 4 vCPUs (AMD EPYC, Intel Xeon).", "r²SCAN relaxation, 127 runs (167 atoms): 89 to 947 s each on 16 vCPUs (AMD EPYC, Intel Xeon).", "HSE06 single point, 4 runs (167 atoms): 550 to 1,149 s each on 16 vCPUs (AMD EPYC, Intel Xeon)."]}